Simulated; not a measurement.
{"formula": "MgMnTeO6", "space_group": "P312", "property": "electronic permittivity and Born charges", "method": {"name": "HSE06 perturbation theory, with the ions held, on the structure from r²SCAN+U (U = 1.7 eV on Mn), in its magnetic order and averaged over that order's domains", "program": "dft", "known_error": "In our tests of HSE06 on 15 magnetic insulators, beside four in which it gave no value or didn't finish, the electronic permittivity was typically 6% from the measured one, and no crystal's mean error was much over 10%, except in two compounds of Eu, whose values were 20 and 51% too high."}, "notes": ["The indices and the reflectance, at normal incidence, hold well below the gap and above the vibrations, and the polarisability is by Clausius and Mossotti's relation. A single permittivity is a mean over directions, and the single index and the reflectance follow from the mean electronic permittivity. The principal indices are listed lowest first, and the birefringence is their spread.", "Tensors have x along a and y in the plane of a and b, and a Born tensor is that of the atom at its site's listed position, with a row for each direction of the field.", "The structure's stability wasn't tested in HSE06.", "The values leave out spin–orbit coupling.", "The remaining notes are on the crystal's structure and ground state.", "In our tests on oxides, the gap in r²SCAN with a U missed measured ones by 0.5 eV on average, and was about as often too wide as too narrow.", "r²SCAN+U can choose the wrong magnetic order, or give one to a crystal that really has none."], "structure": {"cell": {"a": 4.97, "c": 4.535}, "sites": [["Mg", "1a", 0, 0, 0], ["Mn", "1d", "1/3", "2/3", 0.5], ["Te", "1f", "2/3", "1/3", 0.5], ["O", "6l", 0.0035, 0.3578, 0.7298]], "relaxed_in": "r²SCAN+U (U = 1.7 eV on Mn)", "starting_structure": "a calculated one, made by putting other elements into a structure from the Materials Project or the Crystallography Open Database and relaxing it with the learned potential PET-OMat"}, "values": {"electronic_permittivity": 4.28, "refractive_index": 2.07, "principal_refractive_indices": [1.798, 2.193, 2.193], "birefringence": 0.395, "reflectance_below_the_gap": 0.121, "electronic_polarisability_Å3_per_formula_unit": 12.1, "electronic_permittivity_tensor": [[4.81, 0, 0], [0, 4.81, 0], [0, 0, 3.23]], "born_charges_e": [{"site": "Mg", "mean": 2.56, "tensor": [[2.37, 0, 0], [0, 2.37, 0], [0, 0, 2.93]]}, {"site": "Mn", "mean": 3.87, "tensor": [[4.69, 0, 0], [0, 4.69, 0], [0, 0, 2.24]]}, {"site": "Te", "mean": 5.02, "tensor": [[6.15, 0, 0], [0, 6.15, 0], [0, 0, 2.76]]}, {"site": "O", "mean": -1.91, "tensor": [[-2.23, -0.64, 0.07], [-0.86, -2.17, 0.5], [-0.05, 0.5, -1.32]]}]}, "ground_state": {"method": "r²SCAN+U", "program": "dft", "energy_above_hull_meV_per_atom": 0, "magnetic_order": "antiferromagnetic"}, "run_times": {"this_property": ["HSE06 single point (18 atoms, 24 k-points, spin-polarised): 25 s on 16 vCPUs (AMD EPYC).", "HSE06 DFPT permittivity and Born charges with their ground state (18 atoms, 24 k-points, further k-points of its own for the field's response, spin-polarised): 4.6 min on 16 vCPUs (AMD EPYC).", "Together these used 80 vCPU-minutes."]}}